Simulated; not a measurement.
{"formula": "ZrFe3Zn9", "space_group": "C2/m", "property": "Bader charges", "method": {"name": "r²SCAN, with Bader's analysis of the density", "program": "our DFT code", "known_error": "In our tests on over 100 crystals, our DFT code's and VASP's mean charges of an element differed by 0.01 e in the median, and by about 0.3 e at most, in perchlorates, where our DFT code's match a calculation with all the electrons."}, "notes": ["Sites are numbered by element in the order of the structure's list, and are given only where an element's atoms differ by 0.05 e or more.", "A Bader charge is not an oxidation state: in a salt it's usually smaller, and in an alloy it also counts how the atoms share the space.", "Our own script averages the atoms' charges, and gives any maximum of the density on a bond between two like atoms of a non-metal or metalloid to those atoms.", "Electrons between the atoms, as in an electride, count as an atom's unless the density has a maximum there.", "The remaining notes are on the crystal's structure and ground state.", "r²SCAN puts the magnetic metals Cr, Fe and Co too low in energy beside many of their compounds, so one that has been made can seem unstable, most of all where that element is among its competing phases.", "r²SCAN can give a metal moments that are too large, or that the real one lacks, and can choose the wrong order."], "structure": {"cell": {"a": 5.024, "b": 12.151, "c": 6.521, "beta": 111.74}, "sites": [["Zr", "2a", 0, 0, 0], ["Fe", "2c", 0, 0, 0.5], ["Fe", "4e", 0.25, 0.25, 0], ["Zn", "2d", 0, 0.5, 0.5], ["Zn", "8j", 0.1095, 0.3905, 0.217], ["Zn", "8j", 0.1577, 0.1722, 0.3398]], "relaxed_in": "r²SCAN", "starting_structure": "a calculated one from the Alexandria database"}, "values": {"mean_charges_e": {"Zr": 1.53, "Fe": -0.06, "Zn": -0.15}, "charges_of_unlike_sites_e": {"Zn1": -0.18, "Zn2": -0.2, "Zn3": -0.09}, "mean_basin_volumes_Å3": {"Zr": 15.9, "Fe": 13.1, "Zn": 14.4}}, "ground_state": {"method": "r²SCAN", "program": "our DFT code", "energy_above_hull_meV_per_atom": 76, "magnetic_order": "ferrimagnetic"}, "run_times": {"this_property": ["Our DFT code, r²SCAN single point with Bader charges (13 atoms, 480 k-points, spin-polarised): 57 s on 16 vCPUs (AMD EPYC)."]}}